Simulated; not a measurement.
{"formula": "ZnIn6Bi", "space_group": "C2/m", "property": "orbital make-up of the electronic states", "method": {"name": "r²SCAN, with Löwdin's projections of the states", "program": "our DFT code", "known_error": "In our tests on 61 crystals, our DFT code and VASP agreed within 0.05 eV on a centre and 1 point on a share nine times in ten, but another choice of orbitals often changes a share by 10 to 60% of itself, and typically moves a centre by 0.1 eV, or by 0.3 for an early metal's d and 0.7 for a metal's p."}, "notes": ["Our DFT code projects the states on free atoms' orbitals, made orthogonal by Löwdin's method, and our own script averages over energy, so counts and shares are approximate.", "A shell's centre is the mean energy of the middle 80% of its filled states, over all its element's atoms, and its marks are the means around their 10% and 90% points. Its count includes its share of the bonds, so a formally empty shell has one too.", "In our tests against measurement (in arXiv:1505.05245 and arXiv:2007.11150), r²SCAN put the d states of Zn and Cd 1.6 to 3.2 eV too high.", "Energies are from the Fermi level, and states are counted down to −17 eV. A shell may have gaps between its marks, so its centre is a mean and needn't be a level. Weight in a distant band can pull a mark far out, and the centre too.", "Densities of states are of both spins, and are converged to about 5%, except beside narrow peaks and in dips. Those at the Fermi level are averaged over about 0.1 eV, so beside a steep edge they take in its tail.", "The rest of the states lies in shells that aren't named, such as most elements' outer s, or in no orbital, as between the atoms. Most metals' empty p shells aren't projected on, so their neighbours' counts and shares take in part of that weight.", "These states are calculated without spin–orbit coupling, which would split Bi 6p and In 5p."], "values": {"filled_shells": {"Zn 3d": {"electrons_per_atom": 10.0, "centre_eV": -7.54, "lower_mark_eV": -7.7, "upper_mark_eV": -7.4}, "In 5s": {"electrons_per_atom": 1.3, "centre_eV": -4.76, "lower_mark_eV": -8.2, "upper_mark_eV": -1.1}, "In 5p": {"electrons_per_atom": 1.8, "centre_eV": -3.55, "lower_mark_eV": null, "upper_mark_eV": -0.6}, "Bi 6s": {"electrons_per_atom": 1.8, "centre_eV": -10.67, "lower_mark_eV": -11.6, "upper_mark_eV": -4.6}, "Bi 6p": {"electrons_per_atom": 3.2, "centre_eV": -2.54, "lower_mark_eV": -6.3, "upper_mark_eV": -0.5}}, "states_at_the_fermi_level_per_eV_per_atom": 0.44, "mean_states_per_eV_per_atom_in_ranges_from_the_fermi_level": {"−1.5 to 0 eV": 0.44, "−0.3 to 0 eV": 0.42, "0 to 0.3 eV": 0.45, "0 to 1.5 eV": 0.47}, "shares_at_the_fermi_level_percent": {"In 5p": 53, "In 5s": 20, "Bi 6p": 18, "Bi 6s": 1, "the rest": 8}, "states_at_the_fermi_level_per_eV_per_atom_of_its_element": {"Zn 3d": 0.007, "In 5s": 0.11, "In 5p": 0.31, "Bi 6s": 0.041, "Bi 6p": 0.63}}, "structure": {"cell": {"a": 7.234, "b": 10.693, "c": 6.105, "beta": 117.68}, "sites": [["Zn", "2a", 0, 0, 0], ["In", "4i", 0.4776, 0, 0.2346], ["In", "8j", 0.2218, 0.2361, 0.2398], ["Bi", "2c", 0, 0, 0.5]], "relaxed_in": "r²SCAN", "starting_structure": "a calculated one from the Alexandria database"}, "ground_state": {"method": "r²SCAN", "program": "our DFT code", "energy_above_hull_meV_per_atom": 86, "magnetic_order": "none"}, "notes_on_the_results": {"notes": ["Part of In 5p lies far down, among the s bands, which pull its lower mark down to −8.3 eV, so that isn't given as a value.", "Within 1.5 eV of the Fermi level the density of states, per eV and atom and averaged over about 0.1 eV, is highest (0.53) at +1.20 eV. Within 1.5 eV of the Fermi level it is lowest (0.41) at −0.25 eV."]}, "run_times": {"this_property": ["Our DFT code, r²SCAN single point with density of states (8 atoms, 7×7×7 k-mesh, 12×12×12 k-mesh for the density of states): 41 s on 16 vCPUs (AMD EPYC)."]}}